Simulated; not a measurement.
{"formula": "TiCu3", "space_group": "Pmmn", "property": "surface energy and work function", "of": {"face": "(0 1 0)", "terminations": ["2 Cu, with TiCu at 1.34 Å beneath it as cut", "TiCu, with 2 Cu at 1.34 Å beneath it as cut"]}, "method": {"name": "r²SCAN on a slab", "program": "dft", "known_error": "In our r²SCAN tests, work functions were 0.2 eV too low on average and up to 0.7 (37 faces of 16 crystals), and five elements' mean surface energies within 21% of measurement; compounds' are untested."}, "notes": ["The surface stress is rough: in our test on one face of a metal, it went from 0.8 to 1.9 N/m with the mesh and the thickness.", "The cut breaks 32.0 Cu–Cu (2.51 to 2.73 Å) and 32.0 Ti–Cu (2.56 to 2.69 Å) bonds per nm², for the two new faces together.", "The slab's two sides differ, so its energy and stress are their means, and any pair of numbers is in the order of the terminations.", "The slab is bare and stoichiometric. A learned potential (PET-OMat) chose its cut and starting positions, from which r²SCAN relaxed it, with its middle held. A reconstruction may have been missed, and no other thickness was tried."], "structure": {"origin_choice": 2, "cell": {"a": 4.273, "b": 5.374, "c": 4.389}, "sites": [["Ti", "2a", 0.25, 0.25, 0.1598], ["Cu", "2b", 0.25, 0.75, 0.182], ["Cu", "4e", 0.25, 0.5035, 0.6667]], "relaxed_in": "r²SCAN", "starting_structure": "a calculated one from the Materials Project", "slab": {"atoms": 24, "thickness_A": 16.1, "surface_cell": {"a": 4.27, "b": 4.39, "gamma": 90.0}}}, "values": {"mean_surface_energy_J_per_m2": 2.1, "work_function_eV": [4.7, 3.39], "mean_tensile_surface_stress_averaged_over_directions_N_per_m": 1.1, "outer_atoms_move_out_from_slab_middle_A": [{"Cu": -0.09}, {"Ti": -0.14, "Cu": -0.1}]}, "ground_state": {"method": "r²SCAN", "program": "dft", "energy_above_hull_meV_per_atom": 7, "magnetic_order": "none"}, "notes_on_the_results": {"notes": ["Another cut of this face gives 2.08 J/m²."]}, "run_times": {"this_property": ["The learned potential PET-OMat, screening and relaxations of candidate slabs, 4 runs (at most 112 atoms): from 25 s (1 face) to 2.1 min (13 faces) on 16 vCPUs (Intel Xeon), summing to 3.7 min.", "r²SCAN relaxation in a fixed cell, 4 runs (cell with vacuum): from 65 s (24 atoms, 63 k-points, 4 steps) to 4.9 min (48 atoms, 45 k-points, 4 steps) on 16 vCPUs, summing to 14 min.", "r²SCAN single point, 8 runs: from 11 s (8 atoms, 2,145 k-points) to 3.6 min (48 atoms, 91 k-points, cell with vacuum) on 16 vCPUs, summing to 8.9 min.", "Together these used 7.2 vCPU-hours.", "These runs were for 4 cuts of its faces together."]}}